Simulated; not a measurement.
{"formula": "SnS2", "space_group": "Ibam", "property": "relaxed structure and formation energy", "method": {"name": "r²SCAN+rVV10", "program": "dft", "known_error": "On crystals of molecules or chains in our tests, it missed measured formation enthalpies by 0.07 eV per atom and volumes by 3% on average. Its competing phases and elements may have used any of our builds. Put on one zero, their energies agreed within 0.13 meV per atom in nine of ten, but about one magnetic run in fifty ended in another state."}, "notes": ["A learned potential took the relaxation's first steps, and DFT finished it. No distortion of lower symmetry was looked for, except any that an order of spins or orbitals brings, so the crystal may be unstable against one.", "The values with spin–orbit coupling rest on a further run, with no atom moved. All the others leave it out.", "The hull is built from a list of measured and predicted phases of these elements, in the same method. Most of those were relaxed by a learned potential and then loosely by DFT, which in a few left the potential's cell as it was.", "The formation energy is relative to grey Sn and orthorhombic S₈.", "The gap in r²SCAN+rVV10 is typically 20 to 30% too narrow, by our tests."], "caution": "Some of these results are doubtful; see the notes after them.", "structure": {"cell": {"a": 6.323, "b": 8.541, "c": 6.447}, "sites": [["Sn", "4a", 0, 0, 0.25], ["S", "8j", 0.2159, 0.1381, 0]], "relaxed_in": "r²SCAN+rVV10", "before_relaxation": {"source": "a calculated one from the Open Quantum Materials Database", "space_group": "Ibam", "cell": {"a": 5.917, "b": 9.997, "c": 6.502}, "sites": [["Sn", "4a", 0, 0, 0.25], ["S", "8j", 0.2219, 0.1257, 0]]}}, "values": {"formation_energy_eV_per_atom": -0.365, "energy_above_hull_meV_per_atom": 157, "cohesive_energy_eV_per_atom": 3.57, "band_gap_eV": 2.39, "gap_is_direct": true, "least_direct_gap_eV": 2.39, "density_g_per_cm3": 3.49, "volume_Å3_per_atom": 29.01, "magnetic_order": "none", "formation_energy_with_spin_orbit_eV_per_atom": -0.36, "band_gap_with_spin_orbit_eV": 2.38, "least_direct_gap_with_spin_orbit_eV": 2.38, "dimensions_of_bonding": 1, "is_polar": false, "nearest_neighbours_Å": {"Sn–S": 2.42}, "neighbours": {"Sn": "4 S at 2.42 Å [SnS₄ tetrahedron, angles 96 to 122°]", "S": "2 Sn at 2.42 Å (84° apart)"}, "shortest_distances_of_other_pairs_Å": {"Sn–Sn": 3.22}, "lowest_mixture_of_other_formulas": [{"formula": "Sn2S3", "space_group": "Pnma", "share_of_atoms": 0.833, "formation_energy_eV_per_atom": -0.523, "structure_is_from": "the Materials Project"}, {"formula": "S", "share_of_atoms": 0.167}], "energy_above_that_mixture_meV_per_atom": 71}, "measured": ["Measured on SnS2 (P-3m1): band gap 2.22 eV (single crystal, n-type, grown by chlorine vapor transport).", "Measured on SnS2 (P-3m1): band gap 2.28 eV (single crystal, 300 K, indirect, XPS and IPES).", "Measured on SnS2 (P-3m1): band gap 2.2 eV (n-type).", "Measured on SnS2 (P-3m1): cohesive energy 3.49 eV per atom (heats of formation).", "Measured on SnS2 (berndtite, P-3m1): density 4.5 g/cm³ (synthetic).", "Measured on SnS2 (P-3m1): density 4.3 g/cm³.", "Measured on SnS2 (α): density 4.5 g/cm³.", "Measured on SnS2 (P-3m1): formation enthalpy -154 kJ/mol (298 K).", "Measured on SnS2 (P-3m1): formation enthalpy -153.55 kJ/mol (298 K).", "Measured on SnS2 (P-3m1): formation enthalpy -153.5 kJ/mol, or -0.5303 eV/atom (298 K).", "Measured on SnS2 (CdI2 type (C6), P-3m1): smallest direct gap 2.88 eV (direct transition, optical absorption).", "Measured on SnS2 (P-3m1): smallest direct gap 2.88 eV (optical measurement).", "Measured on SnS2 (CdI2 type, P-3m1): smallest direct gap 2.88 eV (single crystal, forbidden direct transitions, optical absorption)."], "notes_on_the_results": {"notes": ["The crystal's relaxation moved far from the starting structure.", "Through its 4 S, Sn shares edges with 2 Sn.", "The strongest bonds, judged by their lengths, form chains, and the shortest contact between those is S–S at 3.69 Å.", "The crystal lies 157 meV per atom above another structure of this formula, a measured one (COD 7038079) in space group P-3m1. That structure has a formation energy of −0.521 eV per atom and 23.1 Å³ per atom, and is listed with 3 atoms in its primitive cell. On its own mesh of k-points, that structure's gap is 1.8 eV in r²SCAN+rVV10.", "No moments survive from a start with parallel spins.", "The band gap is direct, at Γ."]}, "run_times": {"relaxation_and_ground_state": ["The learned potential PET-MAD, first guess at the structure, which DFT may not use (6 atoms): 18 s on 4 vCPUs (AMD EPYC).", "r²SCAN+rVV10 single point, 2 runs (6 atoms): 8 s (45 k-points) and 10 s (48 k-points, spin-polarised) on 4 vCPUs (Intel Xeon).", "r²SCAN+rVV10 relaxation, 2 runs (6 atoms): 21 s (48 k-points, 10 steps) and 21 s (4×4×4 k-mesh, 5 steps) on 4 vCPUs (Intel Xeon).", "r²SCAN+rVV10 relaxation (6 atoms, 192 k-points, 2 steps): 6 s on 16 vCPUs (Intel Xeon).", "r²SCAN+rVV10 single point with band energies, 2 runs (6 atoms, 4×4×4 k-mesh): 10 s (bands at 4 k-points) and 11 s (bands at 76 k-points) on 4 vCPUs (Intel Xeon).", "r²SCAN+rVV10+SOC single point with band energies (6 atoms, 45 k-points, bands at 10 k-points): 15 s on 4 vCPUs (Intel Xeon).", "Together these used 9.2 vCPU-minutes."]}}